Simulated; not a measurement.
{"formula": "SrHg2O2Cl2", "space_group": "P2_1/c", "property": "band gap under pressure", "method": {"name": "r²SCAN, from cells of slightly less and more volume with the shape and atoms relaxed, at 0 K", "program": "dft", "known_error": "In our tests of r²SCAN on nine mostly stiff crystals without moments, the gap's dE/d ln V was on average 1.0 eV from the measured one and its dE/dP 7 meV per GPa, though a soft crystal's error per GPa can be many times that."}, "notes": ["The slopes leave out spin–orbit coupling, which can change them.", "The remaining notes are on the crystal's structure and ground state.", "The gap in r²SCAN is typically 20 to 30% too narrow, by our tests."], "caution": "Some of these results are doubtful; see the notes after them.", "structure": {"cell": {"a": 8.297, "b": 7.103, "c": 11.597, "beta": 122.32}, "sites": [["Sr", "4e", 0.1523, 0.1236, 0.3752], ["Hg", "4e", 0.233, 0.5629, 0.6051], ["Hg", "4e", 0.397, 0.6696, 0.3658], ["O", "4e", 0.1522, 0.6827, 0.7288], ["O", "4e", 0.3266, 0.0767, 0.9972], ["Cl", "4e", 0.0924, 0.1777, 0.6273], ["Cl", "4e", 0.4572, 0.6024, 0.1137]], "relaxed_in": "r²SCAN", "starting_structure": "a calculated one from the Materials Project"}, "values": {"gap_slope_with_pressure_meV_per_GPa": -13.2, "gap_slope_with_log_volume_eV": 0.6, "least_direct_gap_slope_with_log_volume_eV": 0.85, "hydrostatic_bulk_modulus_GPa": 45.3}, "ground_state": {"method": "r²SCAN", "program": "dft", "energy_above_hull_meV_per_atom": 0, "band_gap_eV": 2.18, "band_gap_with_spin_orbit_eV": 2.15, "magnetic_order": "none"}, "notes_on_the_results": {"notes": ["With 2% less and more volume (steps of 0.02 in ln V), and the shape and atoms relaxed, the pressure changes by +0.96 and −0.85 GPa, which is a bulk modulus of 45.3 GPa. Each 1% of volume changes a by 0.25%, b by 0.30% and c by 0.37%, and the angles too.", "The r²SCAN gap changes by −10 meV when squeezed and by +14 meV when stretched, so dE/d ln V is 0.60 eV and dE/dP is −13.2 meV per GPa.", "The least direct gap changes by −15 meV when squeezed and by +20 meV when stretched, so its dE/d ln V is 0.85 eV and its dE/dP is −18.9 meV per GPa.", "A slope of under 1 eV in the volume is within the method's error, so even its sign is unsure."]}, "run_times": {"this_property": ["r²SCAN relaxation in a fixed cell, 7 runs (28 atoms, 72 k-points): from 23 s to 35 s (both of those: 3 steps) on 16 vCPUs (AMD EPYC), summing to 3.8 min.", "r²SCAN single point with band energies, 3 runs (28 atoms, 18 k-points, bands at 40 k-points): 15 to 23 s each on 16 vCPUs (AMD EPYC), summing to 55 s.", "Together these used 75 vCPU-minutes."]}}